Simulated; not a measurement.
{"formula": "Cs2SnI6", "space_group": "Fm-3m", "property": "the electronic and static permittivities, Born charges and optical vibrations at Γ", "method": {"name": "the dielectric response, starting from the crystal as relaxed in PBE0", "program": "our DFT code", "run_in": "PBE0", "as_run": ["Our DFT code calculated the response to a field and the vibrations at Γ by perturbation theory in PBE0, for the relaxed crystal. The force constants come from a coarser k-mesh than usual, and are corrected by the change that r²SCAN shows between the two."], "by_quantity": ["birefringence: PBE0, of the electrons alone, at long wavelengths; in size", "refractive index: PBE0, of the electrons alone, at long wavelengths"], "in_general": "Perturbation theory gives the electronic permittivity and, except in most magnets, the Born charges. Where it can't take the ground state's functional, another stands in. Harmonic vibrations give the ions' part. Against measurements, r²SCAN's electronic permittivity was typically 5% off (HSE06's 2%), at worst 31% high or 66% low, and the top frequency 3%. Across 120 crystals, r²SCAN's static permittivity was typically 4% off below 20, and 21% above. Our DFT code gives the electrons' response and force constants. A repeat uses VASP. Our own scripts take slopes where runs give only forces or Berry phases, impose symmetry and sum rules, find the modes, and apply Gonze and Lee's formulas."}, "notes": ["Our DFT code calculated the response to a field and the vibrations at Γ by perturbation theory in PBE0, for the relaxed crystal. The force constants come from a coarser k-mesh than usual, and are corrected by the change that r²SCAN shows between the two."], "caution": "Some of these results are doubtful; see the notes after them.", "values": {"electronic_permittivity": 3.68, "static_permittivity": 8.6, "refractive_index": 1.918, "birefringence": 0, "lowest_optical_vibration_at_Γ_in_cm⁻¹": 10, "highest_vibration_at_Γ_without_the_longitudinal_shift_in_cm⁻¹": 163, "highest_vibration_at_Γ_with_the_longitudinal_shift_in_cm⁻¹": 179}, "structure": {"cell": {"a": 11.941}, "sites": [["Cs", "8c", 0.25, 0.25, 0.25], ["Sn", "4a", 0, 0, 0], ["I", "24e", 0.24, 0, 0]], "relaxed_in": "PBE0", "starting_structure": "a measured one from the Crystallography Open Database"}, "notes_on_the_results": {"notes": ["Electronic permittivity ε∞, with the ions held: 3.68. Well below the gap and above the vibrations, the mean gives a refractive index of 1.918.", "Born charges in e, as means over directions: Cs +1.37, Sn +3.61, I −1.06 (principal values −1.74, −0.72 and −0.72).", "Static permittivity, with the ions free and the cell held: 8.59. Of the 4.91 that the ions add to the mean, 4.08 comes from the vibration at 31 cm⁻¹ (kinetic energy 77% Cs and 19% I) and 0.69 from that at 163 cm⁻¹ (70% Sn and 30% I). The polar vibrations' mean frequency, weighted by what each adds and taken over inverse squares, is 34 cm⁻¹.", "Optical vibrations at Γ, without the longitudinal shift, in cm⁻¹: 10 (×3), 30 (×3), 31* (×3), 47 (×3), 70 (×3), 81* (×3), 93 (×2), 126, 163* (×3). Those marked * are infrared-active. The lowest one's kinetic energy is 100% I, and the highest one's 70% Sn and 30% I. With the field that a long polar wave brings, the highest frequency in any direction is 179 cm⁻¹.", "The lowest frequency is too near zero to tell whether the crystal would distort, since for such a vibration a real one under 20 cm⁻¹ can't be told from an imaginary one."], "on_the_method": {"caveats": ["The lowest frequency is too near zero to tell whether the crystal would distort, since for such a vibration a real one under 20 cm⁻¹ can't be told from an imaginary one."]}}, "run_times": {"this_calculation": ["Our DFT code, PBE0 DFPT Γ-point phonons with their ground state (9 atoms, 3×3×3 k-mesh): 4.6 min on 32 vCPUs (AMD EPYC).", "Our DFT code, r²SCAN DFPT Γ-point phonons with their ground state, 2 runs (9 atoms): 19 s (3×3×3 k-mesh) and 34 s (5×5×5 k-mesh) on 16 vCPUs (AMD EPYC).", "Our DFT code, PBE0 single point (9 atoms, 3×3×3 k-mesh): 31 s on 16 vCPUs (Intel Xeon).", "Our DFT code, PBE0 DFPT permittivity and Born charges with their ground state, 2 runs (9 atoms): 59 s (3×3×3 k-mesh) and 6.0 min (4×4×4 k-mesh) on 32 vCPUs.", "Together these used 6.6 vCPU-hours."]}}